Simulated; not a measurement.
{"formula": "ErCu3Fe4O12", "space_group": "Im-3", "property": "orbital make-up of the electronic states", "method": {"name": "r²SCAN+U (U = 3 eV on Cu and 2.5 eV on Fe), with Löwdin's projections of the states", "program": "our DFT code", "known_error": "In our tests on eleven compounds of Cr to Ni, VASP's U, which acts on other orbitals than our DFT code's, gave the d states 1 to 9 points more of the valence edge, in one made the lowest empty state another band's, and moved the d states' centre up by up to 0.4 eV and the anion's p down by up to 0.6 in the five where those were compared, while another choice of orbitals often changes a share by 10 to 60% of itself."}, "notes": ["Our DFT code projects the states on free atoms' orbitals, made orthogonal by Löwdin's method, and our own script averages over energy, so counts and shares are approximate.", "A shell's centre is the mean energy of the middle 80% of its filled states, over all its element's atoms, and its marks are the means around their 10% and 90% points. Its count includes its share of the bonds, so a formally empty shell has one too.", "What a shell has below the lowest energy that is counted, as in the 2s bands of N, O and F, is left out, so its count can be short.", "Energies are from the valence-band top, and states are counted down to −12 eV. A shell may have gaps between its marks, so its centre is a mean and needn't be a level. Weight in a distant band can pull a mark far out, and the centre too.", "The U lowers the filled states of the shell that it acts on and raises the empty ones, so these figures depend on its size.", "The shares of the highest filled and the lowest empty state are means over any states that are degenerate with them. Those within 0.3 eV can differ, since a flatter band nearby can outweigh that state.", "The rest of the states lies in shells that aren't named, such as most elements' outer s, or in no orbital, as between the atoms. Most metals' empty p shells aren't projected on, so their neighbours' counts and shares take in part of that weight.", "The d shell of Er is wide enough to take in part of the neighbours' states, so its weight in the filled states can be too high.", "The remaining notes are on the crystal's structure and ground state.", "The measured crystal that matches it was made under high pressure, and may be only metastable at normal pressure.", "Er is calculated as trivalent, with its 4f electrons held in the core, so their moment and levels are left out. Its PAW file is pslibrary's, regenerated with an added f projector that was set by agreement with VASP.", "In our tests on oxides, the gap in r²SCAN with a U missed measured ones by 0.5 eV on average, and was about as often too wide as too narrow.", "r²SCAN+U can choose the wrong magnetic order, or give one to a crystal that really has none."], "caution": "The crystal's structure or ground state is in some doubt; see the notes after the results.", "values": {"filled_shells": {"Er 5d": {"electrons_per_atom": 1.1, "centre_eV": -3.25, "lower_mark_eV": -6.3, "upper_mark_eV": -1.0}, "Cu 3d": {"electrons_per_atom": 9.1, "centre_eV": -3.97, "lower_mark_eV": -5.7, "upper_mark_eV": -2.0}, "Fe 3d": {"electrons_per_atom": 5.6, "centre_eV": -5.52, "lower_mark_eV": -6.9, "upper_mark_eV": -1.5}, "O 2p": {"electrons_per_atom": 5.1, "centre_eV": -3.07, "lower_mark_eV": -6.2, "upper_mark_eV": -0.7}}, "shares_within_0.3_eV_of_the_valence_band_top_percent": {"O 2p": 72, "Fe 3d": 20, "Cu 3d": 4, "the rest": 3}, "shares_within_0.3_eV_of_the_conduction_band_bottom_percent": {"O 2p": 52, "Cu 3d": 34, "Fe 3d": 9, "Er 5d": 1, "the rest": 4}, "shares_of_the_highest_filled_state_percent": {"O 2p": 72, "Fe 3d": 20, "Cu 3d": 5, "the rest": 3}, "shares_of_the_lowest_empty_state_percent": {"O 2p": 50, "Cu 3d": 35, "Fe 3d": 11, "the rest": 4}}, "structure": {"cell": {"a": 7.355}, "sites": [["Er", "2a", 0, 0, 0], ["Cu", "6b", 0, 0.5, 0.5], ["Fe", "8c", 0.25, 0.25, 0.25], ["O", "24g", 0, 0.1647, 0.3067]], "relaxed_in": "r²SCAN+U (U = 3 eV on Cu and 2.5 eV on Fe)", "starting_structure": "a measured one from the Crystallography Open Database"}, "ground_state": {"method": "r²SCAN+U", "program": "our DFT code", "energy_above_hull_meV_per_atom": 56, "magnetic_order_without_4f_moments": "antiferromagnetic"}, "notes_on_the_results": {"notes": ["The remaining notes are on the crystal's structure and ground state.", "Against the structure on which the magnetic orders were first compared, the lowest one's relaxation shifts atoms by up to 0.10 Å.", "The electrons with a U may settle in several states, and this is the lowest that a search found in this cell."]}, "run_times": {"this_property": ["Our DFT code, r²SCAN+U single point with density of states (40 atoms, 4×4×4 k-mesh, 8×8×8 k-mesh for the density of states, spin-polarised): 71 s on 16 vCPUs (AMD EPYC)."]}}